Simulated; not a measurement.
{"formula": "CsCuAmS3", "space_group": "Cmcm", "property": "electric field gradients and quadrupole couplings", "method": {"name": "r²SCAN+rVV10", "program": "dft", "known_error": "In our tests on 74 crystals, none a known magnet or with a U, 83 quadrupole couplings lay typically 10% from the measured ones, but small ones can be far off, and in four salts with nearly degenerate d orbitals Fe's Mössbauer splittings were mostly 1.6 to 3 times too large."}, "notes": ["The gradients are for atoms at rest. Vzz is the tensor's principal value of largest size. A coupling is the size of eQVzz/h, for the isotope's tabulated quadrupole moment Q (Stone, IAEA, INDC(NDS)-0833, 2021). A site's number counts its element's sites in the structure's order.", "Spin–orbit coupling is left out, which can move the gradients at and beside Am. In our tests it moved some heavy elements' by next to nothing, and Bi's in Bi₂Se₃ by over half.", "The gradients are those of the magnetic state, whose order, uneven filling of the orbitals or slight distortion can give a site a gradient or an asymmetry that the structure's symmetry forbids. Where it makes a site's atoms differ, the largest is given. An NQR line leaves out the hyperfine field of that order, which would split it.", "The remaining notes are on the crystal's structure and ground state.", "Nearly all the compounds of Am from which the hull is built are copies of like elements' compounds, so a missing competing phase is likelier than usual.", "A partly filled 5f shell has several states in r²SCAN, and a calculation can end in one that is up to 0.1 eV per atom above the lowest, with another gap and another ranking of the magnetic orders. In our tests against measurement, r²SCAN bound trivalent americium too weakly, by about 0.8 eV for each Am atom, and tetravalent by 0.4. So it can make americium divalent where it really isn't.", "The ground state's moments on americium are the spins alone, without the orbital moments that spin–orbit coupling brings. In trivalent americium, the usual kind, the orbital moment cancels the spin, so americium may really have no moment.", "r²SCAN puts the filled 5f levels of americium too high and the empty ones too low, which can close a gap, and then makes its magnetic order unreliable.", "r²SCAN+rVV10 can give a metal moments that are too large, or that the real one lacks, and can choose the wrong order."], "caution": "Some of these results are doubtful; see the notes after them.", "values": {"sites": {"Cs": {"Vzz_1e21_V_per_m2": 7.34, "asymmetry": 0.71, "isotope": "133Cs", "quadrupole_coupling_size_MHz": 0.609, "highest_NQR_line_MHz": 0.124}, "Cu": {"Vzz_1e21_V_per_m2": -0.57, "asymmetry": 0.63, "Vzz_axis": "along a", "isotope": "63Cu", "quadrupole_coupling_size_MHz": 3.01, "highest_NQR_line_MHz": 1.6}, "Am": {"Vzz_1e21_V_per_m2": null}, "S1": {"Vzz_1e21_V_per_m2": 5.31, "asymmetry": 0.47, "isotope": "33S", "quadrupole_coupling_size_MHz": 8.91, "highest_NQR_line_MHz": 4.62}, "S2": {"Vzz_1e21_V_per_m2": 3.31, "asymmetry": 0.2, "isotope": "33S", "quadrupole_coupling_size_MHz": 5.55, "highest_NQR_line_MHz": 2.79}}}, "structure": {"cell": {"a": 3.98, "b": 15.099, "c": 10.357}, "sites": [["Cs", "4c", 0, 0.2623, 0.25], ["Cu", "4c", 0, 0.5397, 0.25], ["Am", "4a", 0, 0, 0], ["S", "4c", 0, 0.9517, 0.25], ["S", "8f", 0, 0.3844, 0.5611]], "relaxed_in": "r²SCAN+rVV10", "starting_structure": "a guess, made by putting other elements into another crystal's structure, with its cell estimated from like compounds, by learned potentials and a fit to DFT's volumes"}, "ground_state": {"method": "r²SCAN+rVV10", "program": "dft", "energy_above_hull_meV_per_atom": 0, "magnetic_order": "ferromagnetic", "kind_of_order_is_decided_in_this_method": false}, "notes_on_the_results": {"notes": ["In 10²¹ V/m², Vzz comes out as +9.96 (asymmetry 0.17) at Am. That isn't given as a value, since the f shell may be partly filled, and this calculation can't be relied on for which of its orbitals are filled.", "At Cu, a coarser mesh of k-points changes the gradient by 8%.", "By Löwdin's projections, Cu's d orbitals hold 9.64 electrons, and dxy + dx²−y² − (dxz + dyz)/2 − dz² is −0.05, with z along the axis of Vzz. These counts move charge from anions to cations, so they compare only between sites with like neighbours, and to about 0.03 electron. A positive imbalance makes Vzz more positive, but uneven p orbitals, which aren't counted, often outweigh it.", "At Cs, S1 and S2, a coarser mesh of k-points may change the gradient by up to a quarter, or by 0.04 × 10²¹ V/m² where it is small.", "The remaining notes are on the crystal's structure and ground state.", "The magnetic order is undecided, since the lowest states are too close to rank with confidence."]}, "run_times": {"this_property": ["r²SCAN+rVV10 single point with electric field gradients, 2 runs (12 atoms, spin-polarised): 1.8 min (375 k-points) and 4.3 min (648 k-points) on 16 vCPUs (Intel Xeon).", "r²SCAN+rVV10 single point (12 atoms, 320 k-points, spin-polarised): 66 s on 16 vCPUs (Intel Xeon).", "Together these used 1.9 vCPU-hours."]}}